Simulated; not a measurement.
{"formula": "V2AlC", "space_group": "P6_3/mmc", "property": "relaxed structure and ground state", "method": {"name": "PBE+D3", "program": "dft", "in_general": "The crystal is relaxed with density functional theory in a plane-wave PAW code, using PBE+D3, with spin. That is PBE, a GGA functional, with the D3(BJ) correction for dispersion forces. DFT starts from a learned potential's guess (PET-MAD or PET-OMat) where that lies near the starting structure, and from the starting structure too where the guess goes far. A few collinear magnetic orders are tried wherever a moment survives, and the relaxation keeps the starting symmetry unless such an order lowers it. All this is at 0 K, for perfectly ordered crystals, without zero-point energy, spin–orbit coupling or a Hubbard U."}, "values": {"volume_Å3_per_atom": 11.56, "density_g_per_cm3": 5.06, "formation_energy_eV_per_atom": -0.531, "band_gap_eV": 0.0, "magnetic_order": "none"}, "structure": {"cell": {"a": 2.868, "c": 12.984}, "sites": [["V", "4f", "1/3", "2/3", 0.5865], ["Al", "2c", "1/3", "2/3", 0.25], ["C", "2a", 0, 0, 0]], "relaxed_in": "PBE+D3", "starting_structure": "a calculated one from the Materials Project", "before_relaxation": {"space_group": "P6_3/mmc", "cell": {"a": 2.888, "c": 13.105}, "sites": [["V", "4f", "1/3", "2/3", 0.5864], ["Al", "2c", "1/3", "2/3", 0.25], ["C", "2a", 0, 0, 0]]}}, "notes_on_the_results": {"notes": ["Relaxed V₂AlC: space group P6_3/mmc, 8 atoms in the primitive cell, 11.56 Å³ per atom, 5.06 g/cm³", "Neighbours: V has 3 C at 2.00 Å, 3 Al at 2.69 Å and 9 V (3 at 2.79 and 6 at 2.87 Å). Al has 6 V at 2.69 Å and 6 Al at 2.87 Å [anticuboctahedron]. C has 6 V at 2.00 Å [CV₆ octahedron].", "Formation energy: −0.531 eV per atom, from bcc V (space group Im-3m), fcc Al (space group Fm-3m) and graphite (space group P6_3/mmc).", "Magnetism: no moments. No lower state came from starting with parallel or opposed spins.", "Band gap (PBE+D3): none, so it is a metal. The density of states at the Fermi level, averaged over about 0.1 eV, is 0.59 per eV per atom."]}, "run_times": {"this_calculation": ["PBE+D3 single point, 11 runs: from 5 s (8 atoms, 432 k-points, light settings) to 16 s (16 atoms, 216 k-points, spin-polarised, light settings) on 4 vCPUs (Intel Xeon), summing to 1.7 min.", "PBE+D3 relaxation (8 atoms, 507 k-points, 6 steps): 9 s on 4 vCPUs (Intel Xeon).", "PBE+D3 single point with band energies (8 atoms, 588 k-points, bands at 192 k-points): 10 s on 4 vCPUs (Intel Xeon).", "s-dftd3, D3 dispersion energies at several volumes (8 atoms): 1 s on 4 vCPUs (AMD EPYC).", "Together these used 8.1 vCPU-minutes."]}}